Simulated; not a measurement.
{"formula": "YTiSb", "space_group": "P4/nmm", "property": "magnetic moments under pressure", "method": {"name": "r²SCAN, from cells of slightly less and more volume with the shape and atoms relaxed, at 0 K", "program": "dft", "known_error": "In our tests of r²SCAN on three strongly magnetic metals, the net moment's fall with pressure was within 12% of the measured one in two of them, but three times too small in YFe₂, and in 29 crystals whose d ln m/d ln V was 1 or more, another meta-GGA found no magnetic order in half, and typically differed by a factor of two in the rest."}, "notes": ["The values leave out spin–orbit coupling.", "The remaining notes are on the crystal's structure and ground state.", "r²SCAN can give a metal moments that are too large, or that the real one lacks, and can choose the wrong order."], "caution": "The crystal's structure or ground state is in some doubt; see the notes after the results.", "structure": {"origin_choice": 2, "cell": {"a": 4.192, "c": 8}, "sites": [["Y", "2c", 0.25, 0.25, 0.3534], ["Ti", "2a", 0.75, 0.25, 0], ["Sb", "2c", 0.25, 0.25, 0.751]], "relaxed_in": "r²SCAN", "starting_structure": "a calculated one from the Alexandria database"}, "values": {"log_moment_slope_with_log_volume": 1.43, "hydrostatic_bulk_modulus_GPa": 87.9}, "ground_state": {"method": "r²SCAN", "program": "dft", "energy_above_hull_meV_per_atom": 52, "magnetic_order": "antiferromagnetic"}, "notes_on_the_results": {"notes": ["With 2% less and more volume (steps of 0.02 in ln V), and the shape and atoms relaxed, in the same magnetic order, the pressure changes by +1.83 and −1.68 GPa, which is a bulk modulus of 87.9 GPa. Each 1% of volume changes a by 0.35% and c by 0.31%.", "The integral of the spin density's size, which is 0.44 μB per atom, changes by −2.78% when squeezed and by +2.92% when stretched, so d ln m/d ln V is 1.43.", "The remaining notes are on the crystal's structure and ground state.", "In its magnetic order, a distortion shifts atoms by up to 0.03 Å, which is averaged out in the structure that is given."]}, "run_times": {"this_property": ["r²SCAN relaxation in a fixed cell, 6 runs (24 atoms, 180 k-points, spin-polarised): from 2.0 min (2 steps) to 3.4 min (4 steps) on 16 vCPUs (AMD EPYC), summing to 17 min."]}}